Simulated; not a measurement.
{"material": "amorphous Hf₀.₆Ta₀.₄O₂.₂ on GaN", "family": "amorphous insulators on GaN and silicon carbide", "design": {"channel": "GaN", "host": "Hf", "guest": "Ta", "share": 0.4, "nitrogen": 0}, "what": "one periodic stack of amorphous Hf₀.₆Ta₀.₄O₂.₂ and GaN(0001), with two interfaces", "formula": "Ga120Hf18Ta12H18N120O75", "method": "Quenched from the melt with the learned potential PET-MAD, and partly relaxed in r²SCAN with the channel's inner planes held. The barriers use this stack's line-up, HSE06 edges for the channel, and dielectric-dependent PBE0 edges for the vibrating glass. The channel is two mirrored halves, whose backs are capped with hydrogen and face each other across a gap.", "check_against_measurements": {"summary": "Barriers for holes were compared with 18 photoemission values from three groups, mostly of simple oxides on GaN. A change of insulator within one group's values was 0.63 eV off, against 1.03 eV for predicting no change, but among the metal oxides alone it was hardly better than predicting no change. Barriers for electrons failed the same check (1.6 eV off, no better than no change), and oxynitrides, the interface's own dipole and the other properties are unchecked.", "properties": {"barrier for holes": {"bar": "missed, with an error in a change of 0.63 eV, where 0.5 was allowed and predicting no change gives 1.03", "least_change_taken_as_resolved": "0.65 eV"}}, "failed": {"barrier for electrons": "an error in a change of 1.63 eV, against a bar of 0.50 and 1.60 for predicting no change"}}, "known_limit": "Against 12 measured cases on GaN and SiC, ten of this method's conduction edges were within about 0.8 eV, as often high as low. MgO's was about 3 eV too low, and that of an oxide of Al and Ti 1.5 eV too high. So a change in the barrier for electrons between insulators was no better than predicting none.", "caveats": ["By our own rule, a cell is partly crystallised if its cations' strongest Bragg peak is over half a perfect crystal's. Glassy ones have 0.15 to 0.4 of it, and some lie between.", "The hybrid's gaps of these glasses can miss those of real films by about 2 eV either way. Silica's is 9.9 eV against a measured 8.9 (Afanas'ev and Stesmans, 2000), and MgO's barriers on GaN are 2.3 eV for holes and 0.1 for electrons, against a measured 1.2 and 2.8 (Supardan and colleagues, 2019)."], "against_photoemission": "This very pair wasn't compared. In the check's HfO₂ on GaN, the barrier for holes is 0.31 eV above the median of 2 series of measurements (whose values span 1.3 eV). This design may miss by another amount.", "quench_ps": 13.8, "partly_crystallised": false, "strongest_bragg_peak_of_the_cations": 0.305, "barriers_ev": {"electrons": 1.753, "holes": 1.002}, "r2scan_gap_at_one_k_point_ev": 2.337, "largest_force_left_ev_angstrom": 0.044, "structure_from_learned_potential": {"lattice_angstrom": [[9.567, 5.524, 0.0], [-9.567, 5.524, 0.0], [0.0, 0.0, 44.465]], "sites_fractional": [["Ga", 0.9974, 0.5001, 0.6298], ["Ga", 0.1659, 0.836, 0.6283], ["Ga", 0.9966, 0.0021, 0.628], ["Ga", 0.1617, 0.3318, 0.6299], ["Ga", 0.3315, 0.668, 0.6285], ["Ga", 0.3322, 0.1727, 0.6316], ["Ga", 0.503, 0.5073, 0.6298], ["Ga", 0.6612, 0.8323, 0.634], ["Ga", 0.4971, 0.9991, 0.6318], ["Ga", 0.6696, 0.3401, 0.6312], ["Ga", 0.8391, 0.6789, 0.6303], ["Ga", 0.8287, 0.1667, 0.6341], ["N", 0.1636, 0.6663, 0.6155], ["N", 0.3349, 0.0064, 0.617], ["N", 0.1651, 0.1686, 0.6157], ["N", 0.3315, 0.4995, 0.6165], ["N", 0.4984, 0.8345, 0.6164], ["N", 0.5021, 0.3384, 0.6172], ["N", 0.67, 0.6743, 0.6161], ["N", 0.8251, 0.0007, 0.6175], ["N", 0.6633, 0.1687, 0.6182], ["N", 0.835, 0.5076, 0.6164], ["N", 0.0029, 0.8389, 0.6148], ["N", 0.9936, 0.3302, 0.6166], ["Ga", 0.1662, 0.6662, 0.5719], ["Ga", 0.3344, 0.0017, 0.5728], ["Ga", 0.1667, 0.167, 0.5722], ["Ga", 0.3332, 0.4995, 0.5724], ["Ga", 0.5009, 0.8341, 0.5727], ["Ga", 0.5006, 0.3339, 0.5729], ["Ga", 0.6675, 0.6687, 0.5726], ["Ga", 0.8306, 0.9999, 0.5733], ["Ga", 0.6666, 0.1669, 0.5735], ["Ga", 0.8338, 0.5013, 0.5726], ["Ga", 0.0, 0.8336, 0.5716], ["Ga", 0.9983, 0.3319, 0.5727], ["N", 0.0, 0.5, 0.5582], ["N", 0.1667, 0.8333, 0.5582], ["N", 0.0, 0.0, 0.5582], ["N", 0.1667, 0.3333, 0.5582], ["N", 0.3333, 0.6667, 0.5582], ["N", 0.3333, 0.1667, 0.5582], ["N", 0.5, 0.5, 0.5582], ["N", 0.6667, 0.8333, 0.5582], ["N", 0.5, 0.0, 0.5582], ["N", 0.6667, 0.3333, 0.5582], ["N", 0.8333, 0.6667, 0.5582], ["N", 0.8333, 0.1667, 0.5582], ["Ga", 0.0, 0.5, 0.5142], ["Ga", 0.1667, 0.8333, 0.5142], ["Ga", 0.0, 0.0, 0.5142], ["Ga", 0.1667, 0.3333, 0.5142], ["Ga", 0.3333, 0.6667, 0.5142], ["Ga", 0.3333, 0.1667, 0.5142], ["Ga", 0.5, 0.5, 0.5142], ["Ga", 0.6667, 0.8333, 0.5142], ["Ga", 0.5, 0.0, 0.5142], ["Ga", 0.6667, 0.3333, 0.5142], ["Ga", 0.8333, 0.6667, 0.5142], ["Ga", 0.8333, 0.1667, 0.5142], ["N", 0.1667, 0.6667, 0.4998], ["N", 0.3333, 1.0, 0.4998], ["N", 0.1667, 0.1667, 0.4998], ["N", 0.3333, 0.5, 0.4998], ["N", 0.5, 0.8333, 0.4998], ["N", 0.5, 0.3333, 0.4998], ["N", 0.6667, 0.6667, 0.4998], ["N", 0.8333, 1.0, 0.4998], ["N", 0.6667, 0.1667, 0.4998], ["N", 0.8333, 0.5, 0.4998], ["N", 0.0, 0.8333, 0.4998], ["N", 1.0, 0.3333, 0.4998], ["Ga", 0.1667, 0.6667, 0.4558], ["Ga", 0.3333, 1.0, 0.4558], ["Ga", 0.1667, 0.1667, 0.4558], ["Ga", 0.3333, 0.5, 0.4558], ["Ga", 0.5, 0.8333, 0.4558], ["Ga", 0.5, 0.3333, 0.4558], ["Ga", 0.6667, 0.6667, 0.4558], ["Ga", 0.8333, 1.0, 0.4558], ["Ga", 0.6667, 0.1667, 0.4558], ["Ga", 0.8333, 0.5, 0.4558], ["Ga", 0.0, 0.8333, 0.4558], ["Ga", 1.0, 0.3333, 0.4558], ["N", 0.0, 0.5, 0.4414], ["N", 0.1667, 0.8333, 0.4414], ["N", 0.0, 0.0, 0.4414], ["N", 0.1667, 0.3333, 0.4414], ["N", 0.3333, 0.6667, 0.4414], ["N", 0.3333, 0.1667, 0.4414], ["N", 0.5, 0.5, 0.4414], ["N", 0.6667, 0.8333, 0.4414], ["N", 0.5, 0.0, 0.4414], ["N", 0.6667, 0.3333, 0.4414], ["N", 0.8333, 0.6667, 0.4414], ["N", 0.8333, 0.1667, 0.4414], ["Ga", 0.0, 0.5, 0.3974], ["Ga", 0.1667, 0.8333, 0.3974], ["Ga", 0.0, 0.0, 0.3974], ["Ga", 0.1667, 0.3333, 0.3974], ["Ga", 0.3333, 0.6667, 0.3974], ["Ga", 0.3333, 0.1667, 0.3974], ["Ga", 0.5, 0.5, 0.3974], ["Ga", 0.6667, 0.8333, 0.3974], ["Ga", 0.5, 0.0, 0.3974], ["Ga", 0.6667, 0.3333, 0.3974], ["Ga", 0.8333, 0.6667, 0.3974], ["Ga", 0.8333, 0.1667, 0.3974], ["N", 0.1667, 0.6667, 0.383], ["N", 0.3333, 1.0, 0.383], ["N", 0.1667, 0.1667, 0.383], ["N", 0.3333, 0.5, 0.383], ["N", 0.5, 0.8333, 0.383], ["N", 0.5, 0.3333, 0.383], ["N", 0.6667, 0.6667, 0.383], ["N", 0.8333, 1.0, 0.383], ["N", 0.6667, 0.1667, 0.383], ["N", 0.8333, 0.5, 0.383], ["N", 0.0, 0.8333, 0.383], ["N", 1.0, 0.3333, 0.383], ["H", 0.3333, 1.0, 0.36], ["H", 0.1667, 0.1667, 0.36], ["H", 0.3333, 0.5, 0.36], ["H", 0.5, 0.8333, 0.36], ["H", 0.6667, 0.6667, 0.36], ["H", 0.6667, 0.1667, 0.36], ["H", 0.8333, 0.5, 0.36], ["H", 0.0, 0.8333, 0.36], ["H", 1.0, 0.3333, 0.36], ["Ga", 0.0018, 0.4962, 0.0007], ["Ga", 0.1651, 0.8316, 0.0019], ["Ga", 0.0046, 0.0014, 0.9997], ["Ga", 0.1657, 0.3273, 0.9991], ["Ga", 0.3365, 0.6699, 0.0008], ["Ga", 0.3359, 0.1661, 0.0003], ["Ga", 0.5028, 0.4979, 0.9988], ["Ga", 0.6659, 0.8332, 0.999], ["Ga", 0.5001, 0.999, 0.9998], ["Ga", 0.6719, 0.3342, 0.0033], ["Ga", 0.834, 0.665, 0.0005], ["Ga", 0.832, 0.1652, 1.0], ["N", 0.1674, 0.6646, 0.0151], ["N", 0.3338, 0.998, 0.0144], ["N", 0.1687, 0.1653, 0.0152], ["N", 0.3345, 0.4985, 0.0122], ["N", 0.5021, 0.8345, 0.0152], ["N", 0.5028, 0.3336, 0.0148], ["N", 0.6666, 0.6666, 0.0136], ["N", 0.835, 0.9989, 0.013], ["N", 0.6661, 0.1643, 0.0152], ["N", 0.8391, 0.5025, 0.0155], ["N", 0.9981, 0.8327, 0.015], ["N", 0.0006, 0.3296, 0.0148], ["Ga", 0.1667, 0.6661, 0.0587], ["Ga", 0.3339, 0.0001, 0.0583], ["Ga", 0.1667, 0.1665, 0.0585], ["Ga", 0.3334, 0.4995, 0.0575], ["Ga", 0.5006, 0.8339, 0.0585], ["Ga", 0.4998, 0.3335, 0.0585], ["Ga", 0.6665, 0.6668, 0.0579], ["Ga", 0.8338, 0.9996, 0.0576], ["Ga", 0.6667, 0.1658, 0.0587], ["Ga", 0.8349, 0.5011, 0.059], ["Ga", 0.9997, 0.8335, 0.0586], ["Ga", 0.0001, 0.3326, 0.0583], ["N", 0.0, 0.5, 0.0728], ["N", 0.1667, 0.8333, 0.0728], ["N", 0.0, 0.0, 0.0728], ["N", 0.1667, 0.3333, 0.0728], ["N", 0.3333, 0.6667, 0.0728], ["N", 0.3333, 0.1667, 0.0728], ["N", 0.5, 0.5, 0.0728], ["N", 0.6667, 0.8333, 0.0728], ["N", 0.5, 0.0, 0.0728], ["N", 0.6667, 0.3333, 0.0728], ["N", 0.8333, 0.6667, 0.0728], ["N", 0.8333, 0.1667, 0.0728], ["Ga", 0.0, 0.5, 0.1168], ["Ga", 0.1667, 0.8333, 0.1168], ["Ga", 0.0, 0.0, 0.1168], ["Ga", 0.1667, 0.3333, 0.1168], ["Ga", 0.3333, 0.6667, 0.1168], ["Ga", 0.3333, 0.1667, 0.1168], ["Ga", 0.5, 0.5, 0.1168], ["Ga", 0.6667, 0.8333, 0.1168], ["Ga", 0.5, 0.0, 0.1168], ["Ga", 0.6667, 0.3333, 0.1168], ["Ga", 0.8333, 0.6667, 0.1168], ["Ga", 0.8333, 0.1667, 0.1168], ["N", 0.1667, 0.6667, 0.1312], ["N", 0.3333, 1.0, 0.1312], ["N", 0.1667, 0.1667, 0.1312], ["N", 0.3333, 0.5, 0.1312], ["N", 0.5, 0.8333, 0.1312], ["N", 0.5, 0.3333, 0.1312], ["N", 0.6667, 0.6667, 0.1312], ["N", 0.8333, 1.0, 0.1312], ["N", 0.6667, 0.1667, 0.1312], ["N", 0.8333, 0.5, 0.1312], ["N", 0.0, 0.8333, 0.1312], ["N", 1.0, 0.3333, 0.1312], ["Ga", 0.1667, 0.6667, 0.1752], ["Ga", 0.3333, 1.0, 0.1752], ["Ga", 0.1667, 0.1667, 0.1752], ["Ga", 0.3333, 0.5, 0.1752], ["Ga", 0.5, 0.8333, 0.1752], ["Ga", 0.5, 0.3333, 0.1752], ["Ga", 0.6667, 0.6667, 0.1752], ["Ga", 0.8333, 1.0, 0.1752], ["Ga", 0.6667, 0.1667, 0.1752], ["Ga", 0.8333, 0.5, 0.1752], ["Ga", 0.0, 0.8333, 0.1752], ["Ga", 1.0, 0.3333, 0.1752], ["N", 0.0, 0.5, 0.1896], ["N", 0.1667, 0.8333, 0.1896], ["N", 0.0, 0.0, 0.1896], ["N", 0.1667, 0.3333, 0.1896], ["N", 0.3333, 0.6667, 0.1896], ["N", 0.3333, 0.1667, 0.1896], ["N", 0.5, 0.5, 0.1896], ["N", 0.6667, 0.8333, 0.1896], ["N", 0.5, 0.0, 0.1896], ["N", 0.6667, 0.3333, 0.1896], ["N", 0.8333, 0.6667, 0.1896], ["N", 0.8333, 0.1667, 0.1896], ["Ga", 0.0, 0.5, 0.2336], ["Ga", 0.1667, 0.8333, 0.2336], ["Ga", 0.0, 0.0, 0.2336], ["Ga", 0.1667, 0.3333, 0.2336], ["Ga", 0.3333, 0.6667, 0.2336], ["Ga", 0.3333, 0.1667, 0.2336], ["Ga", 0.5, 0.5, 0.2336], ["Ga", 0.6667, 0.8333, 0.2336], ["Ga", 0.5, 0.0, 0.2336], ["Ga", 0.6667, 0.3333, 0.2336], ["Ga", 0.8333, 0.6667, 0.2336], ["Ga", 0.8333, 0.1667, 0.2336], ["N", 0.1667, 0.6667, 0.248], ["N", 0.3333, 1.0, 0.248], ["N", 0.1667, 0.1667, 0.248], ["N", 0.3333, 0.5, 0.248], ["N", 0.5, 0.8333, 0.248], ["N", 0.5, 0.3333, 0.248], ["N", 0.6667, 0.6667, 0.248], ["N", 0.8333, 1.0, 0.248], ["N", 0.6667, 0.1667, 0.248], ["N", 0.8333, 0.5, 0.248], ["N", 0.0, 0.8333, 0.248], ["N", 1.0, 0.3333, 0.248], ["H", 0.3333, 1.0, 0.271], ["H", 0.1667, 0.1667, 0.271], ["H", 0.3333, 0.5, 0.271], ["H", 0.5, 0.8333, 0.271], ["H", 0.6667, 0.6667, 0.271], ["H", 0.6667, 0.1667, 0.271], ["H", 0.8333, 0.5, 0.271], ["H", 0.0, 0.8333, 0.271], ["H", 1.0, 0.3333, 0.271], ["O", 0.638, 0.837, 0.9581], ["Hf", 0.6464, 0.9972, 0.7054], ["O", 0.5223, 0.9288, 0.8098], ["O", 0.323, 0.8103, 0.9078], ["O", 0.7102, 0.3839, 0.6722], ["O", 0.3011, 0.9865, 0.8442], ["O", 0.5919, 0.365, 0.7706], ["Hf", 0.238, 0.2551, 0.7021], ["O", 0.4798, 0.9596, 0.6736], ["O", 0.3424, 0.7096, 0.9598], ["O", 0.625, 0.1762, 0.7149], ["O", 0.6195, 0.0021, 0.9077], ["O", 0.5396, 0.5544, 0.67], ["O", 0.0063, 0.8273, 0.7308], ["Hf", 0.7212, 0.5443, 0.696], ["O", 0.2561, 0.7312, 0.8418], ["O", 0.8297, 0.6548, 0.9583], ["Ta", 0.6618, 0.4671, 0.936], ["Ta", 0.511, 0.8485, 0.9321], ["O", 0.15, 0.3351, 0.6718], ["O", 0.141, 0.2874, 0.9584], ["O", 0.0274, 0.9936, 0.9579], ["Hf", 0.9619, 0.6671, 0.7604], ["O", 0.5176, 0.0072, 0.9581], ["O", 0.3432, 0.3576, 0.7968], ["Hf", 0.1968, 0.0044, 0.752], ["O", 0.3299, 0.5061, 0.8573], ["O", 0.5812, 0.3002, 0.9142], ["O", 0.1397, 0.8308, 0.7796], ["O", 0.5313, 0.4906, 0.9572], ["O", 0.3337, 0.1716, 0.9598], ["O", 0.1302, 0.4183, 0.8082], ["O", 0.7538, 0.5872, 0.9028], ["O", 0.8341, 0.853, 0.8433], ["O", 0.7235, 0.8966, 0.7905], ["Hf", 0.8239, 0.3296, 0.7041], ["O", 0.0963, 0.0691, 0.7188], ["O", 0.8401, 0.2989, 0.9075], ["O", 0.6046, 0.9972, 0.7527], ["O", 0.9207, 0.1827, 0.7951], ["Hf", 0.1644, 0.6657, 0.9361], ["O", 0.7847, 0.0712, 0.8511], ["O", 0.5082, 0.6133, 0.7543], ["O", 0.8121, 0.2789, 0.751], ["Hf", 0.2971, 0.5974, 0.8208], ["Ta", 0.8462, 0.7079, 0.8687], ["O", 0.7204, 0.7195, 0.7164], ["Ta", 0.1438, 0.2349, 0.8021], ["Hf", 0.592, 0.1757, 0.7616], ["O", 0.1785, 0.8326, 0.6693], ["Hf", 0.9329, 0.0441, 0.8701], ["O", 0.4854, 0.6788, 0.9095], ["O", 0.3194, 0.7205, 0.7834], ["O", 0.7093, 0.3558, 0.9622], ["O", 0.856, 0.7127, 0.6717], ["Ta", 0.305, 0.8327, 0.6957], ["O", 0.0119, 0.5288, 0.7755], ["O", 0.3184, 0.4825, 0.7119], ["Hf", 0.3169, 0.8947, 0.8078], ["O", 0.7084, 0.5882, 0.8421], ["O", 0.5046, 0.6652, 0.8098], ["O", 0.326, 0.2067, 0.6716], ["O", 0.4768, 0.789, 0.7209], ["O", 0.1664, 0.9841, 0.9064], ["O", 0.0226, 0.3831, 0.7228], ["O", 0.1312, 0.3018, 0.7597], ["O", 0.389, 0.0594, 0.7772], ["O", 0.0009, 0.475, 0.6714], ["O", 0.1319, 0.8011, 0.961], ["O", 0.1831, 0.6623, 0.7181], ["Hf", 0.667, 0.1843, 0.9299], ["O", 0.0182, 0.7529, 0.8537], ["O", 0.0214, 0.1688, 0.906], ["O", 0.0837, 0.1578, 0.8417], ["O", 0.6851, 0.1966, 0.8021], ["O", 0.8472, 0.5198, 0.7237], ["Ta", 0.9947, 0.3534, 0.769], ["O", 0.9756, 0.9938, 0.6683], ["Hf", 0.7094, 0.7196, 0.8104], ["Ta", 0.7272, 0.0584, 0.8114], ["O", 0.0303, 0.4872, 0.9593], ["O", 0.3145, 0.9614, 0.7224], ["O", 0.5382, 0.4622, 0.7189], ["O", 0.3283, 0.3425, 0.9084], ["O", 0.7965, 0.1642, 0.676], ["Ta", 0.1633, 0.5061, 0.6953], ["O", 0.8105, 0.6697, 0.7815], ["O", 0.1238, 0.0743, 0.7853], ["O", 0.8176, 0.988, 0.719], ["O", 0.3111, 0.6606, 0.6703], ["Ta", 0.4597, 0.4079, 0.7605], ["O", 0.8252, 0.1828, 0.9587], ["O", 0.6305, 0.8261, 0.6757], ["O", 0.3345, 0.2368, 0.7412], ["Hf", 0.1982, 0.1592, 0.9314], ["Ta", 0.3348, 0.5063, 0.8979], ["Hf", 0.9839, 0.8212, 0.9338], ["O", 0.1671, 0.4957, 0.911], ["Hf", 0.9925, 0.3091, 0.9321], ["O", 0.8902, 0.8659, 0.8976], ["Ta", 0.5236, 0.6461, 0.7061], ["Hf", 0.5162, 0.7973, 0.7709], ["O", 0.0421, 0.7031, 0.9081], ["Ta", 0.9115, 0.9003, 0.7042], ["Hf", 0.2074, 0.8537, 0.8768]]}, "structure_after_r2scan": {"lattice_angstrom": [[9.567, 5.524, 0.0], [-9.567, 5.524, 0.0], [0.0, 0.0, 44.465]], "sites_fractional": [["Ga", 0.9978, 0.4997, 0.6299], ["Ga", 0.1664, 0.8357, 0.6285], ["Ga", 0.9968, 0.0021, 0.6282], ["Ga", 0.162, 0.3317, 0.63], ["Ga", 0.3317, 0.6674, 0.6287], ["Ga", 0.3324, 0.1719, 0.6317], ["Ga", 0.503, 0.5069, 0.6297], ["Ga", 0.6616, 0.832, 0.6339], ["Ga", 0.4974, 0.9986, 0.6319], ["Ga", 0.6696, 0.3395, 0.6313], ["Ga", 0.8393, 0.6784, 0.6306], ["Ga", 0.8292, 0.1663, 0.6341], ["N", 0.1641, 0.6662, 0.6155], ["N", 0.3354, 0.0059, 0.6171], ["N", 0.1654, 0.1685, 0.6158], ["N", 0.3318, 0.4993, 0.6164], ["N", 0.4987, 0.8342, 0.6164], ["N", 0.5021, 0.3379, 0.6172], ["N", 0.6705, 0.674, 0.6161], ["N", 0.8255, 0.0006, 0.6174], ["N", 0.6638, 0.1684, 0.6183], ["N", 0.8354, 0.5073, 0.6165], ["N", 0.0033, 0.8388, 0.615], ["N", 0.994, 0.33, 0.6166], ["Ga", 0.166, 0.6661, 0.572], ["Ga", 0.3345, 0.0015, 0.5729], ["Ga", 0.1669, 0.1671, 0.5723], ["Ga", 0.3331, 0.4996, 0.5724], ["Ga", 0.5009, 0.8339, 0.5728], ["Ga", 0.5005, 0.3338, 0.573], ["Ga", 0.6678, 0.6688, 0.5727], ["Ga", 0.8308, 0.0, 0.5733], ["Ga", 0.6666, 0.1668, 0.5736], ["Ga", 0.8337, 0.5013, 0.5727], ["Ga", 0.0001, 0.8336, 0.5718], ["Ga", 0.9984, 0.3319, 0.5728], ["N", 0.0, 0.5, 0.5582], ["N", 0.1667, 0.8333, 0.5582], ["N", 0.0, 0.0, 0.5582], ["N", 0.1667, 0.3333, 0.5582], ["N", 0.3333, 0.6667, 0.5582], ["N", 0.3333, 0.1667, 0.5582], ["N", 0.5, 0.5, 0.5582], ["N", 0.6667, 0.8333, 0.5582], ["N", 0.5, 0.0, 0.5582], ["N", 0.6667, 0.3333, 0.5582], ["N", 0.8333, 0.6667, 0.5582], ["N", 0.8333, 0.1667, 0.5582], ["Ga", 0.0, 0.5, 0.5142], ["Ga", 0.1667, 0.8333, 0.5142], ["Ga", 0.0, 0.0, 0.5142], ["Ga", 0.1667, 0.3333, 0.5142], ["Ga", 0.3333, 0.6667, 0.5142], ["Ga", 0.3333, 0.1667, 0.5142], ["Ga", 0.5, 0.5, 0.5142], ["Ga", 0.6667, 0.8333, 0.5142], ["Ga", 0.5, 0.0, 0.5142], ["Ga", 0.6667, 0.3333, 0.5142], ["Ga", 0.8333, 0.6667, 0.5142], ["Ga", 0.8333, 0.1667, 0.5142], ["N", 0.1667, 0.6667, 0.4998], ["N", 0.3333, 1.0, 0.4998], ["N", 0.1667, 0.1667, 0.4998], ["N", 0.3333, 0.5, 0.4998], ["N", 0.5, 0.8333, 0.4998], ["N", 0.5, 0.3333, 0.4998], ["N", 0.6667, 0.6667, 0.4998], ["N", 0.8333, 1.0, 0.4998], ["N", 0.6667, 0.1667, 0.4998], ["N", 0.8333, 0.5, 0.4998], ["N", 0.0, 0.8333, 0.4998], ["N", 1.0, 0.3333, 0.4998], ["Ga", 0.1667, 0.6667, 0.4558], ["Ga", 0.3333, 1.0, 0.4558], ["Ga", 0.1667, 0.1667, 0.4558], ["Ga", 0.3333, 0.5, 0.4558], ["Ga", 0.5, 0.8333, 0.4558], ["Ga", 0.5, 0.3333, 0.4558], ["Ga", 0.6667, 0.6667, 0.4558], ["Ga", 0.8333, 1.0, 0.4558], ["Ga", 0.6667, 0.1667, 0.4558], ["Ga", 0.8333, 0.5, 0.4558], ["Ga", 0.0, 0.8333, 0.4558], ["Ga", 1.0, 0.3333, 0.4558], ["N", 0.0, 0.5, 0.4414], ["N", 0.1667, 0.8333, 0.4414], ["N", 0.0, 0.0, 0.4414], ["N", 0.1667, 0.3333, 0.4414], ["N", 0.3333, 0.6667, 0.4414], ["N", 0.3333, 0.1667, 0.4414], ["N", 0.5, 0.5, 0.4414], ["N", 0.6667, 0.8333, 0.4414], ["N", 0.5, 0.0, 0.4414], ["N", 0.6667, 0.3333, 0.4414], ["N", 0.8333, 0.6667, 0.4414], ["N", 0.8333, 0.1667, 0.4414], ["Ga", 0.0, 0.5, 0.3974], ["Ga", 0.1667, 0.8333, 0.3974], ["Ga", 0.0, 0.0, 0.3974], ["Ga", 0.1667, 0.3333, 0.3974], ["Ga", 0.3333, 0.6667, 0.3974], ["Ga", 0.3333, 0.1667, 0.3974], ["Ga", 0.5, 0.5, 0.3974], ["Ga", 0.6667, 0.8333, 0.3974], ["Ga", 0.5, 0.0, 0.3974], ["Ga", 0.6667, 0.3333, 0.3974], ["Ga", 0.8333, 0.6667, 0.3974], ["Ga", 0.8333, 0.1667, 0.3974], ["N", 0.1667, 0.6667, 0.383], ["N", 0.3333, 1.0, 0.383], ["N", 0.1667, 0.1667, 0.383], ["N", 0.3333, 0.5, 0.383], ["N", 0.5, 0.8333, 0.383], ["N", 0.5, 0.3333, 0.383], ["N", 0.6667, 0.6667, 0.383], ["N", 0.8333, 1.0, 0.383], ["N", 0.6667, 0.1667, 0.383], ["N", 0.8333, 0.5, 0.383], ["N", 0.0, 0.8333, 0.383], ["N", 1.0, 0.3333, 0.383], ["H", 0.3333, 1.0, 0.36], ["H", 0.1667, 0.1667, 0.36], ["H", 0.3333, 0.5, 0.36], ["H", 0.5, 0.8333, 0.36], ["H", 0.6667, 0.6667, 0.36], ["H", 0.6667, 0.1667, 0.36], ["H", 0.8333, 0.5, 0.36], ["H", 0.0, 0.8333, 0.36], ["H", 1.0, 0.3333, 0.36], ["Ga", 0.0018, 0.4945, 0.0006], ["Ga", 0.1646, 0.8294, 0.0016], ["Ga", 0.0043, 0.9994, 0.9994], ["Ga", 0.1649, 0.325, 0.9991], ["Ga", 0.3363, 0.6686, 0.001], ["Ga", 0.3352, 0.1642, 0.0002], ["Ga", 0.5026, 0.4962, 0.9988], ["Ga", 0.6653, 0.8314, 0.999], ["Ga", 0.4997, 0.9971, 0.9996], ["Ga", 0.6719, 0.3328, 0.0032], ["Ga", 0.8337, 0.6633, 0.0004], ["Ga", 0.8319, 0.1638, 1.0], ["N", 0.1671, 0.6629, 0.0152], ["N", 0.3334, 0.996, 0.0142], ["N", 0.1683, 0.1633, 0.0152], ["N", 0.3343, 0.4968, 0.0121], ["N", 0.5022, 0.8334, 0.0152], ["N", 0.5027, 0.3319, 0.0148], ["N", 0.6664, 0.6651, 0.0136], ["N", 0.8349, 0.9974, 0.013], ["N", 0.6659, 0.1628, 0.015], ["N", 0.8392, 0.5009, 0.0154], ["N", 0.9981, 0.8311, 0.0149], ["N", 0.0005, 0.328, 0.0148], ["Ga", 0.1665, 0.666, 0.0586], ["Ga", 0.3338, 0.9997, 0.0582], ["Ga", 0.1666, 0.1662, 0.0584], ["Ga", 0.3333, 0.4991, 0.0574], ["Ga", 0.5006, 0.8339, 0.0585], ["Ga", 0.4998, 0.3332, 0.0585], ["Ga", 0.6665, 0.6667, 0.0578], ["Ga", 0.8337, 0.9996, 0.0576], ["Ga", 0.6664, 0.1655, 0.0586], ["Ga", 0.835, 0.501, 0.0589], ["Ga", 0.9995, 0.8333, 0.0584], ["Ga", 0.0002, 0.3326, 0.0583], ["N", 0.0, 0.5, 0.0728], ["N", 0.1667, 0.8333, 0.0728], ["N", 0.0, 0.0, 0.0728], ["N", 0.1667, 0.3333, 0.0728], ["N", 0.3333, 0.6667, 0.0728], ["N", 0.3333, 0.1667, 0.0728], ["N", 0.5, 0.5, 0.0728], ["N", 0.6667, 0.8333, 0.0728], ["N", 0.5, 0.0, 0.0728], ["N", 0.6667, 0.3333, 0.0728], ["N", 0.8333, 0.6667, 0.0728], ["N", 0.8333, 0.1667, 0.0728], ["Ga", 0.0, 0.5, 0.1168], ["Ga", 0.1667, 0.8333, 0.1168], ["Ga", 0.0, 0.0, 0.1168], ["Ga", 0.1667, 0.3333, 0.1168], ["Ga", 0.3333, 0.6667, 0.1168], ["Ga", 0.3333, 0.1667, 0.1168], ["Ga", 0.5, 0.5, 0.1168], ["Ga", 0.6667, 0.8333, 0.1168], ["Ga", 0.5, 0.0, 0.1168], ["Ga", 0.6667, 0.3333, 0.1168], ["Ga", 0.8333, 0.6667, 0.1168], ["Ga", 0.8333, 0.1667, 0.1168], ["N", 0.1667, 0.6667, 0.1312], ["N", 0.3333, 1.0, 0.1312], ["N", 0.1667, 0.1667, 0.1312], ["N", 0.3333, 0.5, 0.1312], ["N", 0.5, 0.8333, 0.1312], ["N", 0.5, 0.3333, 0.1312], ["N", 0.6667, 0.6667, 0.1312], ["N", 0.8333, 1.0, 0.1312], ["N", 0.6667, 0.1667, 0.1312], ["N", 0.8333, 0.5, 0.1312], ["N", 0.0, 0.8333, 0.1312], ["N", 1.0, 0.3333, 0.1312], ["Ga", 0.1667, 0.6667, 0.1752], ["Ga", 0.3333, 1.0, 0.1752], ["Ga", 0.1667, 0.1667, 0.1752], ["Ga", 0.3333, 0.5, 0.1752], ["Ga", 0.5, 0.8333, 0.1752], ["Ga", 0.5, 0.3333, 0.1752], ["Ga", 0.6667, 0.6667, 0.1752], ["Ga", 0.8333, 1.0, 0.1752], ["Ga", 0.6667, 0.1667, 0.1752], ["Ga", 0.8333, 0.5, 0.1752], ["Ga", 0.0, 0.8333, 0.1752], ["Ga", 1.0, 0.3333, 0.1752], ["N", 0.0, 0.5, 0.1896], ["N", 0.1667, 0.8333, 0.1896], ["N", 0.0, 0.0, 0.1896], ["N", 0.1667, 0.3333, 0.1896], ["N", 0.3333, 0.6667, 0.1896], ["N", 0.3333, 0.1667, 0.1896], ["N", 0.5, 0.5, 0.1896], ["N", 0.6667, 0.8333, 0.1896], ["N", 0.5, 0.0, 0.1896], ["N", 0.6667, 0.3333, 0.1896], ["N", 0.8333, 0.6667, 0.1896], ["N", 0.8333, 0.1667, 0.1896], ["Ga", 0.0, 0.5, 0.2336], ["Ga", 0.1667, 0.8333, 0.2336], ["Ga", 0.0, 0.0, 0.2336], ["Ga", 0.1667, 0.3333, 0.2336], ["Ga", 0.3333, 0.6667, 0.2336], ["Ga", 0.3333, 0.1667, 0.2336], ["Ga", 0.5, 0.5, 0.2336], ["Ga", 0.6667, 0.8333, 0.2336], ["Ga", 0.5, 0.0, 0.2336], ["Ga", 0.6667, 0.3333, 0.2336], ["Ga", 0.8333, 0.6667, 0.2336], ["Ga", 0.8333, 0.1667, 0.2336], ["N", 0.1667, 0.6667, 0.248], ["N", 0.3333, 1.0, 0.248], ["N", 0.1667, 0.1667, 0.248], ["N", 0.3333, 0.5, 0.248], ["N", 0.5, 0.8333, 0.248], ["N", 0.5, 0.3333, 0.248], ["N", 0.6667, 0.6667, 0.248], ["N", 0.8333, 1.0, 0.248], ["N", 0.6667, 0.1667, 0.248], ["N", 0.8333, 0.5, 0.248], ["N", 0.0, 0.8333, 0.248], ["N", 1.0, 0.3333, 0.248], ["H", 0.3333, 1.0, 0.271], ["H", 0.1667, 0.1667, 0.271], ["H", 0.3333, 0.5, 0.271], ["H", 0.5, 0.8333, 0.271], ["H", 0.6667, 0.6667, 0.271], ["H", 0.6667, 0.1667, 0.271], ["H", 0.8333, 0.5, 0.271], ["H", 0.0, 0.8333, 0.271], ["H", 1.0, 0.3333, 0.271], ["O", 0.6357, 0.8325, 0.9582], ["Hf", 0.6475, 0.9969, 0.7056], ["O", 0.5189, 0.9269, 0.8098], ["O", 0.3217, 0.8051, 0.9078], ["O", 0.7099, 0.3833, 0.6721], ["O", 0.2922, 0.981, 0.8441], ["O", 0.5878, 0.3616, 0.7707], ["Hf", 0.2357, 0.2508, 0.702], ["O", 0.4807, 0.9589, 0.6737], ["O", 0.3411, 0.7073, 0.9601], ["O", 0.6247, 0.1761, 0.7147], ["O", 0.6194, 0.9967, 0.9078], ["O", 0.537, 0.5511, 0.67], ["O", 0.0028, 0.8235, 0.7307], ["Hf", 0.7189, 0.5418, 0.6962], ["O", 0.2536, 0.7276, 0.8424], ["O", 0.8277, 0.6512, 0.9584], ["Ta", 0.66, 0.4622, 0.9359], ["Ta", 0.5088, 0.8429, 0.9321], ["O", 0.1514, 0.3345, 0.6717], ["O", 0.1387, 0.2817, 0.9586], ["O", 0.0248, 0.9875, 0.9578], ["Hf", 0.9597, 0.6637, 0.7604], ["O", 0.5158, 0.0034, 0.958], ["O", 0.3406, 0.3531, 0.7968], ["Hf", 0.1937, 0.001, 0.752], ["O", 0.3259, 0.5013, 0.8568], ["O", 0.5785, 0.2941, 0.9144], ["O", 0.1366, 0.8275, 0.7794], ["O", 0.5293, 0.4847, 0.9574], ["O", 0.3295, 0.165, 0.9599], ["O", 0.1281, 0.4147, 0.8078], ["O", 0.7525, 0.5819, 0.9026], ["O", 0.8339, 0.8505, 0.8428], ["O", 0.72, 0.8943, 0.7902], ["Hf", 0.8239, 0.3288, 0.7042], ["O", 0.0949, 0.0653, 0.7187], ["O", 0.8394, 0.2934, 0.9073], ["O", 0.6002, 0.9942, 0.7526], ["O", 0.9195, 0.1788, 0.7952], ["Hf", 0.1637, 0.6608, 0.9359], ["O", 0.7812, 0.0681, 0.8509], ["O", 0.5067, 0.6121, 0.7542], ["O", 0.811, 0.2726, 0.7506], ["Hf", 0.2936, 0.5946, 0.8209], ["Ta", 0.8418, 0.7025, 0.8683], ["O", 0.718, 0.7173, 0.7162], ["Ta", 0.141, 0.231, 0.8022], ["Hf", 0.5884, 0.1729, 0.7614], ["O", 0.1794, 0.8305, 0.6694], ["Hf", 0.9279, 0.0388, 0.8698], ["O", 0.4824, 0.6729, 0.9097], ["O", 0.3155, 0.7185, 0.7836], ["O", 0.71, 0.3531, 0.9621], ["O", 0.8544, 0.7114, 0.672], ["Ta", 0.3063, 0.8325, 0.696], ["O", 0.0084, 0.5244, 0.7751], ["O", 0.3173, 0.481, 0.7123], ["Hf", 0.3134, 0.8928, 0.8077], ["O", 0.6999, 0.5863, 0.8419], ["O", 0.501, 0.6641, 0.8099], ["O", 0.3236, 0.2014, 0.6718], ["O", 0.4749, 0.7879, 0.7204], ["O", 0.1635, 0.9776, 0.9066], ["O", 0.0231, 0.3819, 0.7228], ["O", 0.1295, 0.2978, 0.7595], ["O", 0.3854, 0.0567, 0.7774], ["O", 0.0017, 0.4746, 0.6714], ["O", 0.1292, 0.7949, 0.961], ["O", 0.1837, 0.6619, 0.7182], ["Hf", 0.6661, 0.1794, 0.9295], ["O", 0.0123, 0.7426, 0.8534], ["O", 0.018, 0.1616, 0.906], ["O", 0.0798, 0.1544, 0.8419], ["O", 0.6832, 0.1941, 0.8014], ["O", 0.8446, 0.5168, 0.7237], ["Ta", 0.9935, 0.3496, 0.7688], ["O", 0.9742, 0.9936, 0.6684], ["Hf", 0.7066, 0.7177, 0.8101], ["Ta", 0.7248, 0.056, 0.8111], ["O", 0.0301, 0.4833, 0.9595], ["O", 0.3149, 0.9608, 0.7226], ["O", 0.5372, 0.4615, 0.719], ["O", 0.3274, 0.3373, 0.9083], ["O", 0.7973, 0.1633, 0.676], ["Ta", 0.1635, 0.5053, 0.6955], ["O", 0.809, 0.667, 0.7815], ["O", 0.1197, 0.0705, 0.785], ["O", 0.8166, 0.9856, 0.7194], ["O", 0.3128, 0.6583, 0.6704], ["Ta", 0.4564, 0.4056, 0.7605], ["O", 0.8247, 0.1791, 0.9587], ["O", 0.632, 0.8255, 0.6756], ["O", 0.3332, 0.2347, 0.7407], ["Hf", 0.1961, 0.1534, 0.931], ["Ta", 0.3331, 0.5004, 0.8975], ["Hf", 0.9828, 0.8162, 0.9335], ["O", 0.1666, 0.49, 0.9112], ["Hf", 0.9915, 0.3038, 0.9319], ["O", 0.8869, 0.8601, 0.8971], ["Ta", 0.5219, 0.6446, 0.7058], ["Hf", 0.5119, 0.7945, 0.7711], ["O", 0.041, 0.6974, 0.9081], ["Ta", 0.9095, 0.8974, 0.704], ["Hf", 0.2032, 0.8442, 0.8762]]}, "definitions": "The barrier for holes is the channel's valence edge less the insulator's, and that for electrons is the insulator's conduction edge less the channel's. By our own rule, the glass's valence edge passes over one filled level for every 20 anions, which in oxides usually puts it 0.2 to 0.7 eV under the highest, and with nitrogen can put it further. Its conduction edge passes over up to as many empty levels that are spread over fewer than ten atoms.", "run_times": ["r²SCAN and HSE06 on the channel's crystal (4 atoms): 11 s on 16 vCPUs (Intel Xeon).", "melt, quench and vibrations of the glass with PET-MAD, 6 runs (96 atoms): 2,324 to 2,488 s each on 4 vCPUs (AMD EPYC).", "r²SCAN relaxation of the glass in the DFT code, 6 runs (96 atoms): 133 to 468 s each on 16 vCPUs (AMD EPYC, Intel Xeon).", "levels of the glass in the DFT code, once with HSE06 and twice with dielectric-dependent PBE0, 6 runs (96 atoms): 323 to 641 s each on 16 vCPUs (AMD EPYC, Intel Xeon).", "melt and quench of the insulator on the channel with PET-MAD, 10 runs (273 atoms): 571 to 1,569 s each on 16 vCPUs (AMD EPYC, Intel Xeon).", "r²SCAN relaxation of the stack in the DFT code, 10 runs (363 atoms): 396 to 597 s each on 16 vCPUs (AMD EPYC, Intel Xeon)."]}